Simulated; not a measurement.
{"formula": "Zr3C2", "space_group": "C2/m", "property": "Bader charges", "method": {"name": "r²SCAN, with Bader's analysis of the density", "program": "our DFT code", "known_error": "In our tests on over 100 crystals, our DFT code's and VASP's mean charges of an element differed by 0.01 e in the median, and by about 0.3 e at most, in perchlorates, where our DFT code's match a calculation with all the electrons."}, "notes": ["Sites are numbered by element in the order of the structure's list, and are given only where an element's atoms differ by 0.05 e or more.", "A Bader charge is not an oxidation state: in a salt it's usually smaller, and in an alloy it also counts how the atoms share the space.", "Our own script averages the atoms' charges, and gives any maximum of the density on a bond between two like atoms of a non-metal or metalloid to those atoms.", "Electrons between the atoms, as in an electride, count as an atom's unless the density has a maximum there."], "values": {"mean_charges_e": {"Zr": 1.48, "C": -2.22}, "charges_of_unlike_sites_e": {"Zr1": 1.4, "Zr2": 1.52, "C1": -2.19, "C2": -2.29, "C3": -2.19}, "mean_basin_volumes_Å3": {"Zr": 16.0, "C": 15.3}}, "structure": {"cell": {"a": 5.784, "b": 9.998, "c": 5.787, "beta": 109.79}, "sites": [["Zr", "4i", 0.2645, 0, 0.7564], ["Zr", "8j", 0.2472, 0.3399, 0.7661], ["C", "2a", 0, 0, 0], ["C", "2d", 0, 0.5, 0.5], ["C", "4g", 0, 0.3343, 0]], "relaxed_in": "r²SCAN", "starting_structure": "a calculated one from the Open Quantum Materials Database"}, "ground_state": {"method": "r²SCAN", "program": "our DFT code", "energy_above_hull_meV_per_atom": 0, "magnetic_order": "none"}, "run_times": {"this_property": ["Our DFT code, r²SCAN single point with Bader charges (10 atoms, 576 k-points): 11 s on 16 vCPUs (AMD EPYC)."]}}